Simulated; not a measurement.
{"material": "amorphous Hf₀.₆Zr₀.₄O₂ on SiGe", "family": "amorphous insulators on silicon, germanium and other cubic channels", "design": {"channel": "SiGe", "host": "Hf", "guest": "Zr", "share": 0.4, "nitrogen": 0}, "what": "one periodic stack of amorphous Hf₀.₆Zr₀.₄O₂ and SiGe(001), with two interfaces", "formula": "Hf24Zr16Ge44O96Si44", "method": "A stack is periodic, with two abrupt interfaces on SiGe(001), and has no native oxide, interlayer, hydrogen or fixed charge. The insulator has just enough extra anions to take the electrons of the faces' cut bonds. The channel is an unstrained, ordered cell of eight atoms, and not a random alloy. The insulator was melted and quenched between the faces by the learned potential PET-MAD, with every mass set to 25 u, under restraints that keep the channel whole, its back bonds free of anions, the anions apart and the film unpolarised. Then r²SCAN relaxed it for up to about eight steps at one k-point, with the channel's inner planes held, and lined up the two sides by the potentials at their atoms. The insulator's edges are medians over 6 cells of the glass alone, which PET-MAD quenched and r²SCAN relaxed. They are from PBE0 with 1/ε∞ of exact exchange, in one snapshot of PET-MAD's zero-point and 300 K vibrations. The channel's edges are HSE06's at r²SCAN's lattice, with the valence edge raised as spin–orbit coupling raises r²SCAN's. The code is our DFT code, but for the channel's lattice and spin–orbit shift and the glass's ε∞, which are VASP's.", "check_against_measurements": {"summary": "This method failed its check, against internal photoemission from one group on 12 channels and photoemission from seven groups on silicon. Between channels, a change in the insulator's conduction edge over the channel's valence edge was 0.68 eV off (root mean square), where 0.5 was allowed and predicting no change gives 0.70. A change of insulator was 0.69 eV off for electrons, against 0.64, and 0.87 for holes, against 0.92. Without silica, both were about twice as far off as predicting no change. Against internal photoemission, the conduction edges of insulators other than silica lay 0.5 eV too low on silicon, on average, and 0.5 eV too high on germanium. Barriers for holes were 0.7 eV too high on average, and Al₂O₃'s and HfO₂'s on silicon 0.9 to 2.3 eV too high. Nine of the alloy channels weren't compared, SiGe among them. The channel's gap, which the barrier for electrons subtracts, is unchecked, as are the density, the permittivity and the bonds.", "properties": {}}, "caveats": ["The potential feels no long-range field, and it sets where the ions near the interface end up, and so the interface's dipole. Melting eight pairs again in r²SCAN moved their mean barriers by up to 0.7 eV, and the standard errors leave that out.", "A stack has a gap if r²SCAN gives it over 0.3 eV at its one k-point. The others are averaged in, and the mean is unsound if they are the majority.", "By our own rule, a cell is partly crystallised if its cations' strongest Bragg peak is over half a perfect crystal's. Glassy ones have 0.15 to 0.4 of it, and some lie between.", "The hybrid's gaps of these glasses can miss those of real films by about 2 eV either way. Silica's is 9.9 eV against a measured 8.9 (Afanas'ev and Stesmans, 2000)."], "this_stack": {"electron_barrier_ev": 1.79, "hole_barrier_ev": 3.127, "r2scan_gap_at_one_k_point_ev": 0.652}, "mean_of_all_stacks": {"electron_barrier_ev": 1.803, "hole_barrier_ev": 3.114, "percent_with_a_gap": 90.0}, "partly_crystallised": false, "strongest_bragg_peak_of_the_cations": 0.288, "mean_atom_of_the_channel_faces": {"bonds_to_insulator_anions": 2.062, "bonds_to_insulator_cations": 0.0, "bonds_along_the_face": 0.0, "share_with_under_four_bonds": 0.062}, "largest_force_left_ev_angstrom": 0.069, "quench_ps": 14.1, "structure_from_learned_potential": {"lattice_angstrom": [[11.106, 0.0, 0.0], [0.0, 11.106, 0.0], [0.0, 0.0, 30.297]], "sites_fractional": [["Si", 0.9676, 0.9539, 0.4599], ["Ge", 0.2785, 0.2699, 0.4589], ["Si", 0.0338, 0.5252, 0.4628], ["Ge", 0.2361, 0.7301, 0.4413], ["Si", 0.5344, 0.0035, 0.4576], ["Ge", 0.7265, 0.2384, 0.4617], ["Si", 0.4845, 0.4758, 0.4855], ["Ge", 0.7543, 0.753, 0.455], ["Si", 0.1282, 0.3801, 0.4155], ["Ge", 0.385, 0.1175, 0.4153], ["Si", 0.1085, 0.8743, 0.4077], ["Ge", 0.404, 0.608, 0.4174], ["Si", 0.6085, 0.3852, 0.4182], ["Ge", 0.8847, 0.1249, 0.4185], ["Si", 0.624, 0.8689, 0.4082], ["Ge", 0.883, 0.6134, 0.4146], ["Si", 0.0061, 0.2505, 0.37], ["Ge", 0.246, 0.0032, 0.368], ["Si", 0.9954, 0.7413, 0.3649], ["Ge", 0.2514, 0.5045, 0.3685], ["Si", 0.5041, 0.2506, 0.3687], ["Ge", 0.7522, 0.0055, 0.3677], ["Si", 0.501, 0.7454, 0.3661], ["Ge", 0.7428, 0.4961, 0.3696], ["Si", 0.1223, 0.125, 0.3207], ["Ge", 0.3778, 0.375, 0.3207], ["Si", 0.1223, 0.625, 0.3207], ["Ge", 0.3778, 0.875, 0.3207], ["Si", 0.6223, 0.125, 0.3207], ["Ge", 0.8778, 0.375, 0.3207], ["Si", 0.6223, 0.625, 0.3207], ["Ge", 0.8778, 0.875, 0.3207], ["Si", 0.0027, 0.0, 0.2749], ["Ge", 0.2472, 0.25, 0.2749], ["Si", 0.0027, 0.5, 0.2749], ["Ge", 0.2472, 0.75, 0.2749], ["Si", 0.5027, 0.0, 0.2749], ["Ge", 0.7472, 0.25, 0.2749], ["Si", 0.5027, 0.5, 0.2749], ["Ge", 0.7472, 0.75, 0.2749], ["Si", 0.1223, 0.375, 0.2291], ["Ge", 0.3778, 0.125, 0.2291], ["Si", 0.1223, 0.875, 0.2291], ["Ge", 0.3778, 0.625, 0.2291], ["Si", 0.6223, 0.375, 0.2291], ["Ge", 0.8778, 0.125, 0.2291], ["Si", 0.6223, 0.875, 0.2291], ["Ge", 0.8778, 0.625, 0.2291], ["Si", 0.0027, 0.25, 0.1833], ["Ge", 0.2472, 0.0, 0.1833], ["Si", 0.0027, 0.75, 0.1833], ["Ge", 0.2472, 0.5, 0.1833], ["Si", 0.5027, 0.25, 0.1833], ["Ge", 0.7472, 0.0, 0.1833], ["Si", 0.5027, 0.75, 0.1833], ["Ge", 0.7472, 0.5, 0.1833], ["Si", 0.1223, 0.125, 0.1375], ["Ge", 0.3778, 0.375, 0.1375], ["Si", 0.1223, 0.625, 0.1375], ["Ge", 0.3778, 0.875, 0.1375], ["Si", 0.6223, 0.125, 0.1375], ["Ge", 0.8778, 0.375, 0.1375], ["Si", 0.6223, 0.625, 0.1375], ["Ge", 0.8778, 0.875, 0.1375], ["Si", 0.0026, 0.9996, 0.0915], ["Ge", 0.2504, 0.2492, 0.0868], ["Si", 0.0068, 0.4944, 0.0879], ["Ge", 0.2565, 0.7419, 0.0921], ["Si", 0.5007, 0.0038, 0.0907], ["Ge", 0.7535, 0.2462, 0.093], ["Si", 0.4981, 0.5018, 0.0911], ["Ge", 0.7592, 0.7445, 0.094], ["Si", 0.1192, 0.3652, 0.0361], ["Ge", 0.3904, 0.1328, 0.0381], ["Si", 0.1325, 0.8695, 0.05], ["Ge", 0.3862, 0.6297, 0.0401], ["Si", 0.6239, 0.3748, 0.0506], ["Ge", 0.9022, 0.1475, 0.046], ["Si", 0.6385, 0.8787, 0.0535], ["Ge", 0.8929, 0.635, 0.0437], ["Si", 0.0709, 0.2209, 0.9764], ["Ge", 0.2475, 0.9929, 0.0003], ["Si", 0.0336, 0.7492, 0.9976], ["Ge", 0.2366, 0.521, 0.9903], ["Si", 0.5456, 0.2465, 0.9949], ["Ge", 0.7437, 0.0303, 0.009], ["Si", 0.5498, 0.7448, 0.0051], ["Ge", 0.7381, 0.5179, 0.0074], ["O", 0.951, 0.1878, 0.9481], ["O", 0.8476, 0.3136, 0.6931], ["O", 0.8958, 0.7129, 0.553], ["O", 0.1828, 0.0978, 0.712], ["Hf", 0.6799, 0.3141, 0.7337], ["O", 0.0036, 0.9846, 0.5981], ["Zr", 0.1108, 0.1027, 0.5432], ["O", 0.1723, 0.2784, 0.944], ["O", 0.0434, 0.2397, 0.8461], ["O", 0.9989, 0.8344, 0.956], ["Hf", 0.7054, 0.7334, 0.7031], ["O", 0.0909, 0.6259, 0.722], ["O", 0.2648, 0.319, 0.7615], ["O", 0.5336, 0.8449, 0.7811], ["Hf", 0.3657, 0.5841, 0.8816], ["Zr", 0.6111, 0.6328, 0.5565], ["Zr", 0.0002, 0.232, 0.7114], ["O", 0.8254, 0.6074, 0.6762], ["Hf", 0.9645, 0.0088, 0.9323], ["O", 0.8364, 0.8374, 0.6649], ["O", 0.7881, 0.98, 0.9542], ["O", 0.637, 0.1337, 0.9814], ["Hf", 0.9885, 0.0668, 0.8261], ["O", 0.4306, 0.5985, 0.8163], ["O", 0.8618, 0.0485, 0.8778], ["Hf", 0.5565, 0.9886, 0.7323], ["O", 0.4526, 0.223, 0.793], ["Hf", 0.4098, 0.4041, 0.7915], ["O", 0.2285, 0.6987, 0.8833], ["O", 0.9922, 0.4926, 0.5119], ["O", 0.4762, 0.3244, 0.7142], ["O", 0.7141, 0.5101, 0.5907], ["Hf", 0.3509, 0.1906, 0.7266], ["O", 0.3788, 0.0251, 0.762], ["O", 0.196, 0.6479, 0.5676], ["O", 0.3552, 0.5251, 0.7397], ["O", 0.4363, 0.5821, 0.522], ["O", 0.1857, 0.7791, 0.7848], ["O", 0.6222, 0.0289, 0.8292], ["O", 0.1333, 0.6338, 0.4697], ["O", 0.0493, 0.9779, 0.5028], ["Hf", 0.178, 0.352, 0.6311], ["Zr", 0.1198, 0.0136, 0.651], ["O", 0.101, 0.3853, 0.6893], ["O", 0.3541, 0.9123, 0.8524], ["Zr", 0.6838, 0.3779, 0.911], ["O", 0.5287, 0.9561, 0.5086], ["O", 0.2191, 0.4006, 0.5711], ["O", 0.9726, 0.2008, 0.5577], ["O", 0.2303, 0.0743, 0.5949], ["Hf", 0.1692, 0.4678, 0.7416], ["O", 0.4792, 0.7082, 0.9048], ["Hf", 0.2295, 0.9163, 0.7407], ["O", 0.7685, 0.2821, 0.6107], ["O", 0.9474, 0.1113, 0.761], ["O", 0.8977, 0.7582, 0.7409], ["O", 0.061, 0.2019, 0.6405], ["Zr", 0.8695, 0.8426, 0.5954], ["Zr", 0.1936, 0.3066, 0.8802], ["O", 0.5214, 0.8517, 0.971], ["O", 0.1079, 0.6349, 0.9722], ["O", 0.601, 0.4501, 0.5185], ["O", 0.7211, 0.8993, 0.7415], ["O", 0.7961, 0.3618, 0.7811], ["Zr", 0.0265, 0.5949, 0.5673], ["Hf", 0.6984, 0.8684, 0.8146], ["Hf", 0.8949, 0.9519, 0.731], ["Hf", 0.9805, 0.7094, 0.6809], ["O", 0.2113, 0.1936, 0.5032], ["O", 0.8862, 0.5681, 0.7995], ["O", 0.9229, 0.0686, 0.6775], ["Hf", 0.47, 0.4646, 0.6711], ["O", 0.0212, 0.743, 0.8497], ["O", 0.2755, 0.9189, 0.6606], ["O", 0.6758, 0.8022, 0.5814], ["O", 0.875, 0.9272, 0.8022], ["O", 0.0655, 0.8853, 0.7044], ["Hf", 0.4275, 0.884, 0.9158], ["O", 0.6409, 0.6436, 0.9801], ["O", 0.7163, 0.2424, 0.5201], ["O", 0.495, 0.0469, 0.9022], ["O", 0.6561, 0.1365, 0.7344], ["O", 0.3843, 0.3687, 0.4873], ["O", 0.6727, 0.2208, 0.8851], ["Hf", 0.8888, 0.1447, 0.6106], ["Hf", 0.3313, 0.5411, 0.5782], ["Hf", 0.8133, 0.4451, 0.6434], ["O", 0.1123, 0.5275, 0.8007], ["O", 0.9856, 0.4769, 0.6174], ["O", 0.8086, 0.4232, 0.8619], ["Zr", 0.9599, 0.4023, 0.8201], ["O", 0.7829, 0.4308, 0.9623], ["Zr", 0.1806, 0.8559, 0.8473], ["O", 0.5374, 0.1519, 0.5843], ["O", 0.459, 0.079, 0.6847], ["O", 0.2965, 0.5019, 0.9368], ["O", 0.6537, 0.4301, 0.6797], ["Zr", 0.4314, 0.0829, 0.8356], ["O", 0.655, 0.6511, 0.7581], ["O", 0.5841, 0.4292, 0.7793], ["O", 0.7164, 0.6971, 0.8388], ["O", 0.8539, 0.8718, 0.4757], ["O", 0.5221, 0.6423, 0.6882], ["O", 0.0793, 0.9814, 0.8806], ["O", 0.3589, 0.7907, 0.7211], ["O", 0.1396, 0.9914, 0.798], ["O", 0.4558, 0.676, 0.6033], ["Zr", 0.3963, 0.1015, 0.623], ["O", 0.3112, 0.2448, 0.656], ["Zr", 0.7118, 0.5202, 0.8146], ["O", 0.5336, 0.333, 0.9529], ["Hf", 0.4674, 0.6795, 0.7583], ["O", 0.6298, 0.111, 0.4557], ["O", 0.2961, 0.1702, 0.864], ["O", 0.0567, 0.4674, 0.8815], ["Hf", 0.6037, 0.9698, 0.5674], ["O", 0.4891, 0.4183, 0.6048], ["O", 0.4655, 0.9316, 0.6068], ["O", 0.6037, 0.521, 0.8803], ["O", 0.7733, 0.016, 0.5875], ["O", 0.6717, 0.6911, 0.4996], ["Hf", 0.0196, 0.6814, 0.7857], ["Hf", 0.4255, 0.7965, 0.6537], ["O", 0.3275, 0.4145, 0.8524], ["Zr", 0.6301, 0.3263, 0.5689], ["O", 0.296, 0.499, 0.6464], ["Hf", 0.6822, 0.0519, 0.8994], ["O", 0.6598, 0.8657, 0.8865], ["O", 0.2822, 0.9167, 0.9505], ["O", 0.5762, 0.8617, 0.6817], ["O", 0.033, 0.3418, 0.7634], ["Zr", 0.6789, 0.6903, 0.9041], ["O", 0.0222, 0.7443, 0.6202], ["Zr", 0.0277, 0.6316, 0.903], ["O", 0.1115, 0.0741, 0.9813], ["O", 0.854, 0.6519, 0.9165]]}, "structure_after_r2scan": {"lattice_angstrom": [[11.106, 0.0, 0.0], [0.0, 11.106, 0.0], [0.0, 0.0, 30.297]], "sites_fractional": [["Si", 0.9617, 0.9565, 0.4581], ["Ge", 0.2685, 0.2714, 0.4581], ["Si", 0.0231, 0.5255, 0.4605], ["Ge", 0.2228, 0.73, 0.4391], ["Si", 0.5255, 0.0059, 0.4566], ["Ge", 0.7173, 0.2376, 0.4599], ["Si", 0.4683, 0.4836, 0.4805], ["Ge", 0.7464, 0.7584, 0.454], ["Si", 0.1217, 0.3795, 0.4151], ["Ge", 0.3784, 0.1214, 0.4155], ["Si", 0.1007, 0.876, 0.4062], ["Ge", 0.3975, 0.6171, 0.418], ["Si", 0.6011, 0.3825, 0.4177], ["Ge", 0.8805, 0.1294, 0.419], ["Si", 0.6179, 0.872, 0.4077], ["Ge", 0.8737, 0.6165, 0.4143], ["Si", 0.0035, 0.2494, 0.3689], ["Ge", 0.2447, 0.0018, 0.3675], ["Si", 0.9911, 0.7387, 0.3641], ["Ge", 0.2493, 0.5031, 0.3686], ["Si", 0.5017, 0.2484, 0.3679], ["Ge", 0.7507, 0.0055, 0.3678], ["Si", 0.5001, 0.7453, 0.3654], ["Ge", 0.7387, 0.4929, 0.3689], ["Si", 0.1223, 0.125, 0.3207], ["Ge", 0.3778, 0.375, 0.3207], ["Si", 0.1223, 0.625, 0.3207], ["Ge", 0.3778, 0.875, 0.3207], ["Si", 0.6223, 0.125, 0.3207], ["Ge", 0.8778, 0.375, 0.3207], ["Si", 0.6223, 0.625, 0.3207], ["Ge", 0.8778, 0.875, 0.3207], ["Si", 0.0027, 0.0, 0.2749], ["Ge", 0.2472, 0.25, 0.2749], ["Si", 0.0027, 0.5, 0.2749], ["Ge", 0.2472, 0.75, 0.2749], ["Si", 0.5027, 0.0, 0.2749], ["Ge", 0.7472, 0.25, 0.2749], ["Si", 0.5027, 0.5, 0.2749], ["Ge", 0.7472, 0.75, 0.2749], ["Si", 0.1223, 0.375, 0.2291], ["Ge", 0.3778, 0.125, 0.2291], ["Si", 0.1223, 0.875, 0.2291], ["Ge", 0.3778, 0.625, 0.2291], ["Si", 0.6223, 0.375, 0.2291], ["Ge", 0.8778, 0.125, 0.2291], ["Si", 0.6223, 0.875, 0.2291], ["Ge", 0.8778, 0.625, 0.2291], ["Si", 0.0027, 0.25, 0.1833], ["Ge", 0.2472, 0.0, 0.1833], ["Si", 0.0027, 0.75, 0.1833], ["Ge", 0.2472, 0.5, 0.1833], ["Si", 0.5027, 0.25, 0.1833], ["Ge", 0.7472, 0.0, 0.1833], ["Si", 0.5027, 0.75, 0.1833], ["Ge", 0.7472, 0.5, 0.1833], ["Si", 0.1223, 0.125, 0.1375], ["Ge", 0.3778, 0.375, 0.1375], ["Si", 0.1223, 0.625, 0.1375], ["Ge", 0.3778, 0.875, 0.1375], ["Si", 0.6223, 0.125, 0.1375], ["Ge", 0.8778, 0.375, 0.1375], ["Si", 0.6223, 0.625, 0.1375], ["Ge", 0.8778, 0.875, 0.1375], ["Si", 0.998, 0.0024, 0.092], ["Ge", 0.2479, 0.2525, 0.0873], ["Si", 0.0036, 0.4971, 0.0872], ["Ge", 0.2545, 0.7449, 0.0917], ["Si", 0.498, 0.0048, 0.0912], ["Ge", 0.751, 0.2486, 0.0935], ["Si", 0.4962, 0.5041, 0.09], ["Ge", 0.7547, 0.7471, 0.0932], ["Si", 0.1189, 0.3681, 0.0353], ["Ge", 0.3878, 0.1351, 0.0391], ["Si", 0.1255, 0.8715, 0.0504], ["Ge", 0.3846, 0.6377, 0.0377], ["Si", 0.6233, 0.3748, 0.0499], ["Ge", 0.9021, 0.1534, 0.0455], ["Si", 0.6316, 0.8804, 0.052], ["Ge", 0.8875, 0.6374, 0.0419], ["Si", 0.0697, 0.2272, 0.9754], ["Ge", 0.2424, 0.998, 0.0039], ["Si", 0.0311, 0.7513, 0.9965], ["Ge", 0.2337, 0.5272, 0.99], ["Si", 0.5421, 0.2449, 0.9955], ["Ge", 0.7452, 0.0311, 0.0125], ["Si", 0.5513, 0.7482, 0.0007], ["Ge", 0.7358, 0.5153, 0.0056], ["O", 0.9505, 0.1918, 0.9468], ["O", 0.8243, 0.3254, 0.6902], ["O", 0.8727, 0.7181, 0.5501], ["O", 0.155, 0.1086, 0.7083], ["Hf", 0.6542, 0.3254, 0.7305], ["O", 0.9816, 0.9899, 0.5957], ["Zr", 0.0972, 0.1039, 0.5413], ["O", 0.1639, 0.2906, 0.9412], ["O", 0.0144, 0.2471, 0.8424], ["O", 0.9984, 0.833, 0.9534], ["Hf", 0.6791, 0.7418, 0.7016], ["O", 0.0589, 0.6315, 0.7199], ["O", 0.2341, 0.3251, 0.7594], ["O", 0.5092, 0.8358, 0.7756], ["Hf", 0.3456, 0.59, 0.8789], ["Zr", 0.5878, 0.6393, 0.5529], ["Zr", 0.9753, 0.24, 0.7085], ["O", 0.7983, 0.6159, 0.6732], ["Hf", 0.9614, 0.0131, 0.932], ["O", 0.8101, 0.8449, 0.6617], ["O", 0.7912, 0.9782, 0.9581], ["O", 0.6332, 0.1294, 0.9801], ["Hf", 0.9646, 0.0714, 0.8246], ["O", 0.4132, 0.5963, 0.8133], ["O", 0.8478, 0.0526, 0.8806], ["Hf", 0.5348, 0.003, 0.7343], ["O", 0.4198, 0.2254, 0.7881], ["Hf", 0.3805, 0.4094, 0.789], ["O", 0.2054, 0.7006, 0.8805], ["O", 0.9754, 0.4999, 0.5094], ["O", 0.4482, 0.3341, 0.7123], ["O", 0.6906, 0.5165, 0.5879], ["Hf", 0.3215, 0.1972, 0.725], ["O", 0.3469, 0.0257, 0.7592], ["O", 0.1727, 0.6603, 0.5639], ["O", 0.3226, 0.5293, 0.7385], ["O", 0.4166, 0.5886, 0.5189], ["O", 0.162, 0.7819, 0.7819], ["O", 0.5738, 0.0315, 0.8061], ["O", 0.1294, 0.6275, 0.4672], ["O", 0.0472, 0.975, 0.5006], ["Hf", 0.1512, 0.3629, 0.6274], ["Zr", 0.0959, 0.0221, 0.6487], ["O", 0.0794, 0.3908, 0.6866], ["O", 0.3305, 0.9203, 0.8529], ["Zr", 0.6674, 0.3832, 0.91], ["O", 0.5035, 0.9576, 0.507], ["O", 0.1912, 0.4139, 0.5674], ["O", 0.9541, 0.1995, 0.552], ["O", 0.2115, 0.0802, 0.5948], ["Hf", 0.1397, 0.4751, 0.7397], ["O", 0.4573, 0.7238, 0.8946], ["Hf", 0.2044, 0.9169, 0.7367], ["O", 0.7499, 0.291, 0.607], ["O", 0.9249, 0.1199, 0.7588], ["O", 0.8697, 0.7676, 0.7391], ["O", 0.0363, 0.2112, 0.6357], ["Zr", 0.845, 0.8488, 0.5924], ["Zr", 0.1654, 0.3113, 0.8766], ["O", 0.5507, 0.8364, 0.957], ["O", 0.1001, 0.6346, 0.9715], ["O", 0.5848, 0.4621, 0.5145], ["O", 0.6967, 0.9075, 0.7384], ["O", 0.7723, 0.3812, 0.7765], ["Zr", 0.0049, 0.6017, 0.5651], ["Hf", 0.6711, 0.8769, 0.8109], ["Hf", 0.8686, 0.9642, 0.7282], ["Hf", 0.9523, 0.7186, 0.6788], ["O", 0.2029, 0.195, 0.503], ["O", 0.8568, 0.5826, 0.8015], ["O", 0.8987, 0.0787, 0.6742], ["Hf", 0.4433, 0.4671, 0.6662], ["O", 0.9996, 0.7524, 0.8477], ["O", 0.2481, 0.9235, 0.6613], ["O", 0.6527, 0.8094, 0.5792], ["O", 0.846, 0.9394, 0.8005], ["O", 0.0363, 0.8935, 0.7018], ["Hf", 0.4166, 0.894, 0.9127], ["O", 0.6353, 0.6368, 0.9796], ["O", 0.7042, 0.2552, 0.5179], ["O", 0.4884, 0.053, 0.8963], ["O", 0.6408, 0.1487, 0.7283], ["O", 0.3713, 0.3733, 0.4857], ["O", 0.6669, 0.219, 0.8863], ["Hf", 0.8672, 0.1516, 0.6052], ["Hf", 0.3072, 0.5519, 0.574], ["Hf", 0.7896, 0.4531, 0.641], ["O", 0.0817, 0.5351, 0.7987], ["O", 0.9637, 0.4822, 0.6151], ["O", 0.78, 0.4249, 0.8583], ["Zr", 0.9306, 0.4121, 0.817], ["O", 0.7758, 0.432, 0.9587], ["Zr", 0.1588, 0.8588, 0.8438], ["O", 0.5182, 0.1599, 0.5817], ["O", 0.4353, 0.0909, 0.6843], ["O", 0.2973, 0.5166, 0.937], ["O", 0.6267, 0.4344, 0.6752], ["Zr", 0.4056, 0.0879, 0.8321], ["O", 0.6323, 0.6443, 0.7536], ["O", 0.5572, 0.4245, 0.7801], ["O", 0.6759, 0.7065, 0.8365], ["O", 0.8475, 0.8763, 0.474], ["O", 0.493, 0.6442, 0.6849], ["O", 0.0657, 0.9885, 0.8781], ["O", 0.3274, 0.7868, 0.7179], ["O", 0.1102, 0.992, 0.7949], ["O", 0.4322, 0.6847, 0.6], ["Zr", 0.3788, 0.1154, 0.6219], ["O", 0.2889, 0.2588, 0.6527], ["Zr", 0.6799, 0.5287, 0.8136], ["O", 0.5247, 0.3281, 0.953], ["Hf", 0.4419, 0.6791, 0.7546], ["O", 0.6343, 0.0999, 0.4596], ["O", 0.2682, 0.1761, 0.8602], ["O", 0.0307, 0.4774, 0.88], ["Hf", 0.5791, 0.9756, 0.5659], ["O", 0.4644, 0.4234, 0.6003], ["O", 0.4427, 0.9424, 0.6068], ["O", 0.5834, 0.5294, 0.882], ["O", 0.7502, 0.0226, 0.5833], ["O", 0.6554, 0.7006, 0.4972], ["Hf", 0.9905, 0.6887, 0.784], ["Hf", 0.4002, 0.8023, 0.6523], ["O", 0.2977, 0.4216, 0.8498], ["Zr", 0.6114, 0.3365, 0.5651], ["O", 0.2713, 0.5102, 0.6419], ["Hf", 0.6765, 0.0593, 0.9096], ["O", 0.6531, 0.8917, 0.8795], ["O", 0.2932, 0.9161, 0.957], ["O", 0.5462, 0.8674, 0.6819], ["O", 0.003, 0.3516, 0.76], ["Zr", 0.655, 0.7082, 0.9029], ["O", 0.9957, 0.7483, 0.6179], ["Zr", 0.0065, 0.6411, 0.9018], ["O", 0.1153, 0.0808, 0.9788], ["O", 0.8298, 0.6651, 0.9123]]}, "definitions": "The barrier for holes is the channel's valence edge less the insulator's, and that for electrons is the insulator's conduction edge less the channel's. By our own rule, the glass's valence edge passes over one filled level for every 20 anions, which in oxides usually puts it 0.2 to 0.7 eV under the highest, and with nitrogen can put it further. Its conduction edge passes over up to as many empty levels that are spread over fewer than ten atoms.", "run_times": ["r²SCAN and HSE06 on the channel's crystal in our DFT code (8 atoms): 40 s on 16 vCPUs (AMD EPYC).", "melt, quench and vibrations of the glass with PET-MAD, 6 runs (99 atoms): 1,323 to 3,395 s each on 4 vCPUs (AMD EPYC, Intel Xeon).", "r²SCAN relaxation of the glass in our DFT code, 6 runs (99 atoms): 97 to 280 s each on 16 vCPUs (AMD EPYC, Intel Xeon).", "levels of the glass in our DFT code, once with HSE06 and twice with dielectric-dependent PBE0, 6 runs (99 atoms): 339 to 911 s each on 16 vCPUs (AMD EPYC, Intel Xeon).", "melt and quench of the insulator on the channel with PET-MAD, 10 runs (224 atoms): 705 to 1,333 s each on 16 vCPUs (AMD EPYC, Intel Xeon).", "r²SCAN relaxation of the stack in our DFT code, 10 runs (224 atoms): 188 to 501 s each on 16 vCPUs (AMD EPYC, Intel Xeon)."]}